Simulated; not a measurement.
{"formula": "Ag2Ga3", "space_group": "Fdd2", "property": "optical response and colour of a metal", "method": {"name": "r²SCAN", "program": "dft", "known_error": "In our tests on 21 metals, its reflectance near 633 nm missed the measured one by 4 percentage points in the median, but by 19 to 28 in copper, TiN and AuAl₂, and in an earlier test by 38 in VN."}, "notes": ["The spectrum is that of independent particles, without local fields or spin–orbit coupling. The free electrons' damping isn't calculated, but taken as 0.1 eV. The transitions between bands are smeared by 0.1 eV, and their lifetimes, which would smooth peaks and dips, are left out.", "A reflectance is a flat surface's at normal incidence, and the colour is that of its mirror reflection in daylight. They and ε are means over polarisations. The film is free-standing and has that mean ε, and the sunlight is AM1.5G. The sphere is far smaller than the wavelength, and a value for a range is a mean over photon energy.", "r²SCAN puts the filled d bands of Ag too high, so any transitions from them begin too low, in a true metal by some tenths of an eV.", "The lowest plasmon is taken as the first energy at which ε₁ rises through zero with an ε₂ under 2, or under 5 if that zero is sharp. The strongest peak of energy loss can lie far higher. Over 8 eV ε₁ often grazes zero, so the plasmon can be many eV wide, and another zero could have counted. Its energy hasn't been tested against measurement."], "caution": "The crystal's structure or ground state is in some doubt; see the notes after the results.", "values": {"unscreened_plasma_energy_of_free_electrons_eV": 6.08, "least_unscreened_plasma_energy_over_polarisations_eV": 5.9, "polarisation_of_plasmon_and_onset": "none, as they are those of the mean ε", "lowest_plasmon_eV": 12.5, "interband_onset_eV": null, "reflectance_percent": {"450 nm": 76, "550 nm": 78, "633 nm": 77, "650 nm": 77}, "permittivity_at_633_nm": {"ε1": -25, "ε2": 28}, "interband_ε2": {"0.5 eV": 136, "0.75 eV": 106, "1 eV": 76, "1.25 eV": 52, "1.5 eV": 39, "2 eV": 26, "3 eV": 10, "5 eV": 2.9}, "plasmonic_quality_−ε1/ε2_at_633_nm": 0.9, "colour_CIELAB": {"L*": 90, "a*": -1, "b*": 1, "C*": 1}, "sunlight_absorbed_by_an_opaque_piece_percent": 21, "daylight_through_a_10_nm_film_percent": 14, "width_of_hyperbolic_range_eV": 0.0, "absorption_of_a_small_sphere_in_water_um2_per_um3": {"400 to 700 nm": 8.4, "700 to 1350 nm": 2.2}, "mean_interband_ε2_from_800_to_2500_nm": 78}, "structure": {"cell": {"a": 12.106, "b": 12.695, "c": 4.684}, "sites": [["Ag", "16b", 0.0471, 0.2068, 0], ["Ga", "8a", 0, 0, 0.0081], ["Ga", "16b", 0.0616, 0.0978, 0.4975]], "relaxed_in": "r²SCAN", "starting_structure": "a calculated one from the Alexandria database"}, "ground_state": {"method": "r²SCAN", "program": "dft", "energy_above_hull_meV_per_atom": 111, "magnetic_order": "none"}, "notes_on_the_results": {"notes": ["The free electrons' plasma energy is 6.08 eV (6.3 along a, 6.1 along b and 5.9 along c). With the transitions between bands, the lowest plasmon lies at 12.50 eV, where the mean ε₁ rises through zero and ε₂, with the free electrons' part, is 0.82.", "The mean ε₂ of the transitions between bands is already over 1 at 0.3 eV, the lowest energy that is looked at, so no onset is given. A clear window, in which it stays under 1 just above the plasmon, is looked for only where the plasmon lies under 5 eV.", "At 633 nm, depending on the polarisation, it reflects 73% along a, 76% along b and 82% along c, a contrast of 9 points.", "The absorption of a small sphere of it in water has no strong, clear peak between 0.5 and 5 eV, but rises to 174 μm² per μm³ by 5 eV. The sphere's plasmon needs ε₁ near −3.5 and a small ε₂.", "The remaining notes are on the crystal's structure and ground state.", "Started from a learned potential's guess instead, DFT relaxes the crystal into another form, with space group Fddd and 17.79 Å³ per atom, which is 11 meV per atom lower, and which the energy above the hull doesn't count."]}, "run_times": {"this_property": ["r²SCAN single point with independent-particle optics (10 atoms, 375 k-points, 133 bands, k·p interpolation between the k-points): 4.7 min on 4 vCPUs (Intel Xeon)."]}}